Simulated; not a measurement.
{"formula": "Pd2Pt4Sb", "space_group": "P1", "property": "Mössbauer parameters", "of": {"nucleus": "121Sb"}, "method": {"name": "r²SCAN", "program": "dft", "known_error": "In our tests its isomer shifts missed 16 measured ones by 0.5 mm/s on average, and its quadrupole couplings missed 83 measured ones of various elements, three of them Sb's, by 10% in the median."}, "notes": ["The parameters are for atoms at rest. Velocities are for the γ ray of 37.13 keV. The coupling is eQVzz, for the ground level's tabulated quadrupole moment Q of −543 mb (Stone, IAEA, INDC(NDS)-0833, 2021). A site's number counts its element's sites in the structure's order.", "The isomer shift is against InSb, from the density at the nucleus by a straight line that is fitted to the measured shifts of 16 sites. In our tests that line put InSb itself at +0.47 mm/s, and not at zero. How well it ranks similar crystals hasn't been tested.", "Spin–orbit coupling is left out, which can move the gradients at and beside Pt and Sb. In our tests it moved some heavy elements' by next to nothing, and Bi's in Bi₂Se₃ by over half."], "values": {"sites": {"Sb1": {"isomer_shift_mm_per_s": 1.73, "quadrupole_coupling_mm_per_s": 1.92, "Vzz_1e21_V_per_m2": -4.38, "asymmetry": 0.09, "Vzz_axis": "at 28° to its shortest bond (to Pd)"}, "Sb2": {"isomer_shift_mm_per_s": 1.8, "quadrupole_coupling_mm_per_s": 2.03, "Vzz_1e21_V_per_m2": -4.62, "asymmetry": 0.3, "Vzz_axis": "at 44° to its shortest bond (to Pd)"}}, "mean_isomer_shift_mm_per_s": 1.76}, "structure": {"cell": {"a": 5.705, "b": 6.208, "c": 7.44, "alpha": 103.37, "beta": 111.91, "gamma": 103.62}, "sites": [["Pd", "1a", 0, 0, 0], ["Pd", "1a", 0.0734, 0.5668, 0.8701], ["Pd", "1a", 0.3507, 0.8439, 0.2925], ["Pd", "1a", 0.8481, 0.8548, 0.2779], ["Pt", "1a", 0.1432, 0.14, 0.7075], ["Pt", "1a", 0.2907, 0.2883, 0.4213], ["Pt", "1a", 0.4945, 0.9947, 0.0006], ["Pt", "1a", 0.5689, 0.5657, 0.8496], ["Pt", "1a", 0.6419, 0.1375, 0.7131], ["Pt", "1a", 0.7356, 0.7174, 0.5784], ["Pt", "1a", 0.7873, 0.2764, 0.4347], ["Pt", "1a", 0.908, 0.4194, 0.1446], ["Sb", "1a", 0.2161, 0.7127, 0.5795], ["Sb", "1a", 0.422, 0.4247, 0.137]], "relaxed_in": "r²SCAN", "starting_structure": "a calculated one from the Alexandria database"}, "ground_state": {"method": "r²SCAN", "program": "dft", "energy_above_hull_meV_per_atom": 59, "magnetic_order": "none"}, "notes_on_the_results": {"notes": ["By Löwdin's projections, Sb1's valence shell holds 1.58 s and 3.13 p electrons, of which the p orbital along the axis of Vzz holds 1.06 electrons, and the two across it 1.03 each on average; Sb2's valence shell holds 1.57 s and 3.14 p electrons, of which the p orbital along the axis of Vzz holds 1.07 electrons, and the two across it 1.04 each on average. These counts move charge from anions to cations, so they compare only between sites with like neighbours, and to about 0.03 electron. In our tests an imbalance of under 0.2 electron followed the gradient poorly. In a few test crystals an s electron was worth about −19 mm/s of shift, and a p electron +1."]}, "run_times": {"this_property": ["r²SCAN single point with electric field gradients, 2 runs (14 atoms): 61 s (432 k-points) and 2.6 min (880 k-points) on 16 vCPUs (Intel Xeon).", "r²SCAN single point (14 atoms, 432 k-points): 1.8 min on 16 vCPUs (Intel Xeon).", "Together these used 86 vCPU-minutes."]}}